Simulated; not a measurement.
{"material": "CdBr₂ on InSe, parallel", "series": ["One layer on InSe, parallel, on a common lattice: the upper layer changes", "CdBr₂ on one layer, parallel, on a common lattice: the lower layer changes"], "method": "Plane-wave PAW DFT in VASP, with static nuclei and a dipole correction, for a free-standing stack. It's relaxed in r²SCAN+rVV10 at 380 eV and 12×12 k-points, and again in each of rev-vdW-DF2, optB86b-vdW and LDA, on that method's own lattice. The layers are strained to one lattice, at which their tensions cancel, so there is no moiré. HSE06-D3(BJ) gives single points on the r²SCAN+rVV10 structures, at 350 eV and 6×6 k-points. Levels are generalised Kohn–Sham ones, on the mesh and the lines of symmetry, or for HSE06 on its mesh and at the main method's edges and valleys. Spin–orbit coupling is left out unless it's named, and starts with spin were tried in r²SCAN+rVV10. Each layer's type of structure is assumed, and it may never have been made in that form. The whole upper layer is shifted along the cell's long diagonal, and at each shift only its mean place in the plane is held. Each stacking keeps its symmetry, which in the hollows is threefold. Barriers and stresses are read from a Fourier series through those energies and slopes. Real bilayers switch by moving their walls, so the barrier gives no coercive field. The FFT grids are set by hand, so that compared runs share them, and VASP warns wherever one is under its accurate size.", "definitions": "In the eclipsed stacking the facing anions lie over each other, and the hollow ones are a third and two thirds of the cell's long diagonal from it. A stacking's letters are its planes' sites from the bottom, with capitals for the anions and a space between layers. Two layers are parallel if the sites run the same way from the first plane of each to its second. The binding energy is against the layers alone on the same lattice, per area of one interface, and a spacing is between the facing planes of atoms. The potential's step is the electrostatic potential in the vacuum above less that below, and so is positive where the dipole points up. An electron's vacuum level is that much higher below than above. The polarisation is the dipole per area, which is ε₀ times the step. The moved electrons are those that cross the middle of a gap as the layers are put together.", "known_errors": ["Against measurements, r²SCAN+rVV10's mean absolute error, as a share of their mean, is 16% for the steps of BN's and four dichalcogenides' parallel stacks of 2 to 6 layers (chiefly Wang et al., arXiv:2108.07659, and Cao et al., arXiv:2407.20303; 14 values, mostly too low; 18% in changes between like cases, with 13 of 16 the right way; mark met); 2.8% for a BN bilayer's steps up to 1.7 GPa (arXiv:2609.30491; 5 values, mostly too high; 13% in changes between like cases, with 10 of 10 the right way; mark met); 6% for the splittings at K between the layers of WSe₂ (2 values; 36% in changes between like cases, with 1 of 1 the right way; mark met); 7% for bilayers' shear modes (10 values, mostly too low; 29% in changes between like cases, with 4 of 4 the right way; mark met); 6% for their breathing modes (7 values, mostly too low; 48% in changes between like cases, with 5 of 5 the right way; mark met); 51% for a shear wall's width in WS₂ (Weston et al., arXiv:1911.12664, who don't define it; 1 value, too high; mark missed); 0.3% for hexagonal layers' lattice constants, against their bulk crystals' (11 values, mostly too high; 2.2% in changes between like cases, with 53 of 53 the right way; mark met); 1.6% for the distances between layers' middles, against their bulk crystals' (13 values, mostly too high; 3.4% in changes between like cases, with 67 of 67 the right way; mark met). The marks are our own, and were set beforehand.", "Barriers and binding energies weren't checked against measurements. In an early sample of these bilayers, the bridge's energy differs from the RPA's by 6% (40 cases, and 30% at worst) in r²SCAN+rVV10, and by 77% (40 cases, mostly above, and 124% at worst) in HSE06-D3(BJ). Neither the RPA nor HSE06-D3(BJ) has its own spacings, on which that energy depends steeply.", "The LDA has no long-range dispersion. Its binding energies in an early sample of bilayers differ from r²SCAN+rVV10's by 34% (144 cases, mostly below, and 50% at worst).", "In an early sample, Quantum ESPRESSO differs from VASP by 7% (47 cases, mostly below, and at worst −9.9 against +1.9 mV) in the step, and 11% (56 cases, mostly below, and 18% at worst) in the bridge's energy. Each such percentage is the sum of the differences' sizes over the sum of the values'. A later case can differ by more than the sample's worst.", "A Janus layer's own step differs between the codes through Quantum ESPRESSO's potentials, which were made for PBE. In one MoSSe layer its step is 11% under VASP's with PseudoDojo's and 5% over with SG15's, while harder potentials move VASP's by under 2%.", "Band edges and gaps weren't checked against measurements. These methods' gaps, HSE06's included, are usually under a free layer's quasiparticle gap."], "layers_from_the_bottom": [{"layer": "InSe", "structure": "of GaSe's type", "r²SCAN+rVV10": {"own_lattice_constant_A": 4.005, "strain_percent": -0.35, "size_of_its_own_step_V": 0.0}}, {"layer": "CdBr₂", "structure": "octahedral (T)", "r²SCAN+rVV10": {"own_lattice_constant_A": 3.966, "strain_percent": 0.64, "size_of_its_own_step_V": 0.0}}], "symmetry": "The two hollow stackings aren't related by symmetry, so they can differ in energy, and their dipoles needn't be opposite.", "lattice_constant_A": {"r²SCAN+rVV10": 3.991, "rev-vdW-DF2": 4.014, "optB86b-vdW": 4.002, "LDA": 3.93}, "binding_energy_in_the_lower_hollow_meV_per_A2": {"r²SCAN+rVV10": 12.92, "LDA": 8.48}, "stackings": {"first hollow": {"sites": "AbbA BcA", "spacing_A": {"r²SCAN+rVV10": 3.187, "rev-vdW-DF2": 3.117, "optB86b-vdW": 3.117, "LDA": 2.994}, "potential's_step_mV": {"r²SCAN+rVV10": 73.4, "rev-vdW-DF2": 58.9, "optB86b-vdW": 62.5, "LDA": 79.9, "HSE06-D3(BJ)": 68.7}, "upward_force_left_on_the_upper_layer_eV_per_A_per_cell": {"HSE06-D3(BJ)": -0.063}, "electrons_moved_up_1e12_per_cm2": {"r²SCAN+rVV10": [-1.67]}, "shear_mode_of_rigid_layers_per_cm": {"r²SCAN+rVV10": 12.6, "optB86b-vdW": 12.8, "LDA": 13.2}, "breathing_mode_of_rigid_layers_per_cm": {"r²SCAN+rVV10": 24.6, "rev-vdW-DF2": 24.6, "optB86b-vdW": 24.8, "LDA": 25.6}, "gap_eV": {"r²SCAN+rVV10": 1.999, "rev-vdW-DF2": 1.427, "rev-vdW-DF2 with spin–orbit coupling": 1.401, "optB86b-vdW": 1.507, "LDA": 1.599, "HSE06": 2.373}, "valence_and_conduction_edges_against_the_vacuum_above_eV": {"r²SCAN+rVV10": [-6.172, -4.174], "rev-vdW-DF2": [-6.095, -4.668], "rev-vdW-DF2 with spin–orbit coupling": [-6.061, -4.66], "optB86b-vdW": [-6.07, -4.563], "LDA": [-6.077, -4.478], "HSE06": [-6.411, -4.037]}, "their_places": {"r²SCAN+rVV10": ["0.26 of the way from Γ to K, with 95% and 5% on the layers from the bottom", "Γ, with 80% and 20% on the layers from the bottom"], "rev-vdW-DF2 with spin–orbit coupling": ["0.25 of the way from Γ to K, with 94% and 6% on the layers from the bottom", "Γ, with 73% and 27% on the layers from the bottom"], "HSE06": ["0.26 of the way from Γ to K, with 96% and 4% on the layers from the bottom", "Γ, with 82% and 18% on the layers from the bottom"]}}, "second hollow": {"sites": "AbbA CaB", "energy_over_the_first_hollow_meV_per_cell": {"r²SCAN+rVV10": 0.08, "rev-vdW-DF2": -0.59, "optB86b-vdW": -0.51, "LDA": 0.63, "HSE06-D3(BJ)": -2.16}, "spacing_A": {"r²SCAN+rVV10": 3.171, "rev-vdW-DF2": 3.096, "optB86b-vdW": 3.096, "LDA": 2.971}, "potential's_step_mV": {"r²SCAN+rVV10": 69.9, "rev-vdW-DF2": 74.8, "optB86b-vdW": 77.7, "LDA": 103.5, "HSE06-D3(BJ)": 64.2}, "upward_force_left_on_the_upper_layer_eV_per_A_per_cell": {"HSE06-D3(BJ)": -0.064}, "electrons_moved_up_1e12_per_cm2": {"r²SCAN+rVV10": [-1.98]}, "shear_mode_of_rigid_layers_per_cm": {"r²SCAN+rVV10": 12.9, "optB86b-vdW": 13.3, "LDA": 13.8}, "breathing_mode_of_rigid_layers_per_cm": {"r²SCAN+rVV10": 24.0, "rev-vdW-DF2": 24.1, "optB86b-vdW": 24.4, "LDA": 24.8}, "gap_eV": {"r²SCAN+rVV10": 1.994, "rev-vdW-DF2": 1.418, "rev-vdW-DF2 with spin–orbit coupling": 1.392, "optB86b-vdW": 1.499, "LDA": 1.588, "HSE06": 2.37}, "valence_and_conduction_edges_against_the_vacuum_above_eV": {"r²SCAN+rVV10": [-6.175, -4.181], "rev-vdW-DF2": [-6.078, -4.659], "rev-vdW-DF2 with spin–orbit coupling": [-6.043, -4.651], "optB86b-vdW": [-6.054, -4.555], "LDA": [-6.051, -4.464], "HSE06": [-6.415, -4.044]}, "their_places": {"r²SCAN+rVV10": ["0.26 of the way from Γ to K, with 95% and 5% on the layers from the bottom", "Γ, with 81% and 19% on the layers from the bottom"], "rev-vdW-DF2 with spin–orbit coupling": ["0.26 of the way from Γ to K, with 94% and 6% on the layers from the bottom", "Γ, with 74% and 26% on the layers from the bottom"], "HSE06": ["0.26 of the way from Γ to K, with 96% and 4% on the layers from the bottom", "Γ, with 83% and 17% on the layers from the bottom"]}}, "bridge": {"sites": "midway between the hollows", "energy_over_the_first_hollow_meV_per_cell": {"r²SCAN+rVV10": 15.48, "LDA": 15.95, "HSE06-D3(BJ)": 20.18}, "spacing_A": {"r²SCAN+rVV10": 3.305, "LDA": 3.128}, "potential's_step_mV": {"r²SCAN+rVV10": 60.4, "LDA": 76.4, "HSE06-D3(BJ)": 57.4}, "upward_force_left_on_the_upper_layer_eV_per_A_per_cell": {"HSE06-D3(BJ)": -0.063}}, "eclipsed": {"sites": "AbbA AbC", "energy_over_the_first_hollow_meV_per_cell": {"r²SCAN+rVV10": 70.47, "LDA": 60.88, "HSE06-D3(BJ)": 100.46}, "spacing_A": {"r²SCAN+rVV10": 3.876, "rev-vdW-DF2": 3.808, "optB86b-vdW": 3.794, "LDA": 3.718}, "potential's_step_mV": {"r²SCAN+rVV10": 19.3, "rev-vdW-DF2": 17.2, "optB86b-vdW": 23.4, "LDA": 28.7, "HSE06-D3(BJ)": 22.0}, "upward_force_left_on_the_upper_layer_eV_per_A_per_cell": {"HSE06-D3(BJ)": -0.057}}}, "sliding_between_the_hollows": {"change_in_the_step_from_the_first_to_the_second_mV": {"r²SCAN+rVV10": -3.5, "rev-vdW-DF2": 15.9, "optB86b-vdW": 15.2, "LDA": 23.7, "HSE06-D3(BJ)": -4.5}, "half_the_change_in_polarisation_pC_per_m": {"r²SCAN+rVV10": 0.015, "rev-vdW-DF2": 0.071, "optB86b-vdW": 0.067, "LDA": 0.105, "HSE06-D3(BJ)": 0.02}, "methods_agree_on_that_change's_sign": "no", "methods_agree_on_the_lower_hollow": "no", "barrier_from_the_lower_hollow_meV_per_cell": {"r²SCAN+rVV10": 15.49, "LDA": 15.99}, "barrier_from_the_lower_hollow_meV_per_A2": {"r²SCAN+rVV10": 1.123, "LDA": 1.196}, "barrier_from_the_higher_hollow_meV_per_cell": {"r²SCAN+rVV10": 15.41, "LDA": 15.36}, "largest_shear_stress_out_of_the_lower_hollow_MPa": {"r²SCAN+rVV10": 240.0, "LDA": 259.0}}, "r²SCAN+rVV10_along_the_long_diagonal": {"shift_from_the_eclipsed_stacking_A": [0.0, 1.152, 2.304, 2.88, 3.456, 4.032, 4.608, 5.761], "energy_meV_per_cell": [70.47, 45.12, 0.0, 8.65, 15.48, 9.22, 0.08, 45.7], "spacing_A": [3.876, 3.585, 3.187, 3.257, 3.305, 3.252, 3.171, 3.59], "potential's_step_mV": [19.3, 38.6, 73.4, 65.7, 60.4, 63.3, 69.9, 37.2]}, "r²SCAN+rVV10_structure_in_the_first_hollow": {"cell_A": [[3.4563, -1.9955, 0.0], [3.4563, 1.9955, 0.0], [0.0, 0.0, 26.0]], "fractional_positions": {"Se": "0.0000 0.0000 0.2759; 0.0000 0.0000 0.4821", "In": "0.3333 0.3333 0.3254; 0.3333 0.3333 0.4326", "Br": "0.3333 0.3333 0.6047; 0.0000 0.0000 0.7250", "Cd": "0.6667 0.6667 0.6648"}}, "run_times": ["r²SCAN+rVV10 relaxation in VASP, 10 runs (3 to 4 atoms): 84 to 382 s each on 8 vCPUs (AMD EPYC, Intel Xeon).", "r²SCAN+rVV10 relaxation in VASP, 10 runs (4 to 7 atoms): 197 to 1,091 s each on 16 vCPUs (AMD EPYC, Intel Xeon).", "r²SCAN+rVV10 single point and bands in VASP, 2 runs (7 atoms): 486 to 560 s each on 16 vCPUs (AMD EPYC).", "r²SCAN+rVV10 single points in VASP, 2 runs (7 atoms): 833 to 1,061 s each on 16 vCPUs (AMD EPYC).", "rev-vdW-DF2 relaxation in VASP, 13 runs (3 to 7 atoms): 44 to 321 s each on 8 vCPUs (AMD EPYC, Intel Xeon).", "rev-vdW-DF2 relaxation in VASP, 5 runs (7 atoms): 226 to 565 s each on 16 vCPUs (AMD EPYC).", "rev-vdW-DF2 single point and bands in VASP, 2 runs (7 atoms): 155 to 167 s each on 16 vCPUs (AMD EPYC).", "rev-vdW-DF2 single point and bands with spin–orbit coupling in VASP, 2 runs (7 atoms): 414 to 634 s each on 32 vCPUs (AMD EPYC, Intel Xeon).", "rev-vdW-DF2 single points in VASP, 2 runs (7 atoms): 464 to 602 s each on 8 vCPUs (AMD EPYC, Intel Xeon).", "optB86b-vdW relaxation in VASP, 13 runs (3 to 7 atoms): 51 to 365 s each on 8 vCPUs (AMD EPYC, Intel Xeon).", "optB86b-vdW relaxation in VASP, 5 runs (7 atoms): 222 to 752 s each on 16 vCPUs (AMD EPYC).", "optB86b-vdW single point and bands in VASP, 2 runs (7 atoms): 114 to 140 s each on 16 vCPUs (AMD EPYC, Intel Xeon).", "optB86b-vdW single points in VASP, 2 runs (7 atoms): 389 to 535 s each on 8 vCPUs (AMD EPYC, Intel Xeon).", "LDA relaxation in VASP, 13 runs (3 to 7 atoms): 18 to 219 s each on 8 vCPUs (AMD EPYC, Intel Xeon).", "LDA relaxation in VASP, 5 runs (7 atoms): 373 to 1,131 s each on 16 vCPUs (AMD EPYC, Intel Xeon).", "LDA single point and bands in VASP, 2 runs (7 atoms): 104 to 139 s each on 16 vCPUs (AMD EPYC).", "LDA single points in VASP, 2 runs (7 atoms): 292 to 366 s each on 8 vCPUs (AMD EPYC, Intel Xeon).", "HSE06-D3(BJ) single point in VASP, 4 runs (7 atoms): 434 to 903 s each on 32 vCPUs (AMD EPYC, Intel Xeon).", "r²SCAN+rVV10 single points with spin in VASP, 2 runs (7 atoms): 795 to 853 s each on 16 vCPUs (AMD EPYC).", "r²SCAN+rVV10 single points of the layers, together and alone, in VASP, 2 runs (7 atoms): 307 to 427 s each on 16 vCPUs (AMD EPYC).", "r²SCAN+rVV10 relaxation in VASP (7 atoms): 771 s on 32 vCPUs (AMD EPYC)."]}